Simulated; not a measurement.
{"step": "CHCHCCH(O)CH2CH2CC* + O* → CHCHCCH(O)CH2CHCC* + OH*", "face": "Rh(100)", "about": "Part of a network of reactions for the thermal atomic layer deposition of Rh on itself. The slab was cut from the crystal at rev-vdW-DF2's lattice (a = 3.811 Å), and is 7.6 Å thick, with its lowest 60% of atoms held. In rev-vdW-DF2 its surface energy is 14% above that of the lowest face that was tried, (111). In rev-vdW-DF2's tests of this slab with Cl, CO and an adatom, a finer k-mesh than the energies' moved an energy of adsorption by up to 0.01 eV (0.6%), a wider cell (where the site was the same) by 0.007 eV (0.4%), and more held layers by 0.02 eV (1.1%), where the percentages are of those energies' mean size.", "method": "Plane-wave PAW DFT in our DFT code. rev-vdW-DF2 made the structures and vibrations, from starts that learned potentials proposed, and r²SCAN+rVV10, optB88-vdW and RPBE are single points on those structures. optB88-vdW is close kin to rev-vdW-DF2, so their agreement shows little, and RPBE has no dispersion, so it binds large fragments too weakly. A star marks what is adsorbed. Each fragment is alone in its cell on a clean face, where a film that grows is crowded and rough. Energies are electronic, with no zero-point energy unless they say so. The slab is Rh125, with its lowest 75 atoms held, in a cell of 1.82 nm² by 25 Å, with a dipole correction. Its k-mesh is 2×2 shifted for structures and 3×3 shifted for energies, which are extrapolated from a Gaussian smearing of 0.2 eV. Each energy had a search for lower electronic states. rev-vdW-DF2's also tested for a magnet, and the other methods have spin only where it found one. Wavenumbers are with the slab held still, so by the reduced mass the stretch of a bond to one of its atoms is too low, by up to about half where that atom is much the lighter. Reactants and products are each at their lowest found, and apart, from runs that aren't among those timed here. Atoms count as bonded within 1.22 times the sum of their covalent radii plus 0.1 Å, and hollows of different stacking aren't told apart.", "search": "The learned potential PET-MAD began 18 scans and 40 guesses with the bonds half made, and refined the lowest, which it also tried at 24 other places. Another learned potential climbed from 32 copies of the lowest tops. DFT tried 1 of the lowest paths, and a lower one may exist. Moves between sites and conformers are taken to be faster than the step. One calculator jumped between all these structures, which is the likely cause of any warning on its trajectory's energy.", "known_errors": ["Against 15 barriers of small molecules on Ru, Rh, Ir and NiAl, derived from measurements (three are those of functionals that match molecular beams, one of them RPBE), the mean absolute error was 0.41 eV (46% of the mean size) in rev-vdW-DF2, 0.50 (55%) in r²SCAN+rVV10, 0.35 (39%) in optB88-vdW and 0.16 (18%) in RPBE. On average rev-vdW-DF2 put the 7 from the gas 0.56 eV (77%) too low, the 5 splittings on the surface 0.29 eV (31%) too low and the 3 recombinations 0.28 eV (22%) too high. In rev-vdW-DF2, 29 differences between them of over 0.2 eV (0.87 on average) were 58% off, and 86% had the right sign. So rev-vdW-DF2 missed our pass mark (0.2 eV and 25%, with differences under 50% off and 85% right in sign). RPBE met it. Trends between faces are barely tested. No measured case had a halogen, a precursor or a large ligand, or was on Mo or a silicide.", "A random 162 steps were searched again on PET-MAD alone, about three times as hard and from another seed. In rev-vdW-DF2 its top was over 0.1 eV lower (about 14% of a typical barrier) in 24, and that much higher in 11. Only 10 of the lower ones were converged saddles that lead to the products, and those were at most 0.5 eV lower.", "As a test of the program alone, VASP made r²SCAN+rVV10 single points on the same structures for 1099 steps of smaller fragments without spin. Its barriers differed from our DFT code's by a mean 0.004 eV (0.6% of their mean size), and by at most 0.03."], "outcome": "The top is a saddle that was converged on DFT's forces, with a negative curvature along its mode. DFT relaxations from its two sides gave the structures before and after it. Those could stop at 0.05 eV/Å, so either may be a shelf and no true minimum.", "top_above_the_reactants_eV": {"rev-vdW-DF2": 1.21, "r²SCAN+rVV10": 1.31, "optB88-vdW": 1.24, "RPBE": 1.23, "range": "0.10 eV, 8% of their mean size (0.10 eV without RPBE)"}, "reaction_energy_eV": {"rev-vdW-DF2": 0.55, "r²SCAN+rVV10": 0.48, "optB88-vdW": 0.53, "RPBE": 0.49, "range": "0.07 eV, 14% of their mean size (0.07 eV without RPBE)", "signs": "agree"}, "rates": {"about": "By transition-state theory, at kT/h over the highest in free energy of the top and the two sides, with no tunnelling, diffusion or count of equivalent paths. Where two fragments meet, a constant is per site, and is to be multiplied by both coverages. The adsorbate's atoms vibrate harmonically on a rigid slab, with imaginary modes and those under 50 cm⁻¹ raised to that, which understates the entropy of what is loosely bound.", "°C": [200, 300, 400], "forward": {"rev-vdW-DF2_zero_point_change_to_the_top_eV": -0.14, "rev-vdW-DF2_prefactor_over_the_top_at_300_°C_per_s": "3.4e+12", "log10_rate_constant_per_s": {"rev-vdW-DF2": [1.1, 3.1, 4.6], "r²SCAN+rVV10": [0.0, 2.2, 3.8], "optB88-vdW": [0.7, 2.8, 4.3], "RPBE": [0.9, 2.9, 4.4], "range": [1.1, 0.9, 0.8], "range_without_RPBE": [1.1, 0.9, 0.8]}}, "backward": {"rev-vdW-DF2_zero_point_change_to_the_top_eV": -0.15, "rev-vdW-DF2_prefactor_over_the_top_at_300_°C_per_s": "4.0e+12", "log10_rate_constant_per_s": {"rev-vdW-DF2": [7.2, 8.2, 8.9], "r²SCAN+rVV10": [5.4, 6.7, 7.6], "optB88-vdW": [6.6, 7.7, 8.4], "RPBE": [6.4, 7.5, 8.3], "range": [1.8, 1.5, 1.3], "range_without_RPBE": [1.8, 1.5, 1.3]}}}, "in_rev-vdW-DF2": {"apart": {"CHCHCCH(O)CH2CH2CC*": "C to 4 Rh; C to 2 Rh (×3); O to 2 Rh; C to 1 Rh", "O*": "O to 4 Rh", "CHCHCCH(O)CH2CHCC*": "C to 3 Rh; C to 2 Rh (×3); C to 1 Rh (×2); O to 2 Rh", "OH*": "O to 2 Rh"}, "along_the_path": {"before": {"eV_against_the_top_on_the_structures_mesh": -1.04, "parting_C3–H5_Å": 1.1, "forming_H5–O17_Å": 2.98, "bonded": "C to 4 Rh; C to 2 Rh (×3); O to 2 Rh; C to 1 Rh; O to 4 Rh"}, "top": {"eV_against_the_top_on_the_structures_mesh": 0.0, "parting_C3–H5_Å": 1.4, "forming_H5–O17_Å": 1.2, "bonded": "C to 4 Rh; C to 2 Rh (×3); O to 2 Rh (×2); C to 1 Rh"}, "after": {"eV_against_the_top_on_the_structures_mesh": -0.39, "parting_C3–H5_Å": 2.2, "forming_H5–O17_Å": 0.99, "bonded": "C to 4 Rh; C to 1 Rh (×2); O to 2 Rh (×2); C to 2 Rh (×2)"}}, "at_the_top": {"bonds_to_the_slab_Å": {"C1–Rh(s)": [2.02, 2.11, 2.17, 2.3], "C2–Rh(s)": [2.06, 2.26], "O11–Rh(s)": [2.09, 2.1], "C12–Rh(s)": [2.01, 2.04], "C13–Rh(s)": [2.51], "C15–Rh(s)": [2.03, 2.05], "O17–Rh(s)": [1.95, 2.04]}, "own_bonds_Å": {"C1–C2": 1.37, "C2–C3": 1.41, "C3–H5": 1.4, "C3–C6": 1.54, "C6–C9": 1.55, "C9–O11": 1.44, "C9–C12": 1.5, "C12–C13": 1.43, "C13–C15": 1.43, "H5–O17": 1.2}, "bader_charge_e": -1.68, "bader_charges_e": {"C1": -0.31, "C2": -0.24, "C3": -0.07, "C6": 0.05, "C9": 0.5, "O11": -0.92, "C12": -0.19, "C13": -0.07, "C15": -0.21, "O17": -0.84}, "work_function_eV": {"clean": 5.37, "with_it": 4.81}, "d_band_centre_of_the_bonded_atoms_when_clean_eV": -1.69, "largest_move_of_a_slab_atom_Å": 0.21, "wavenumbers_cm-1": "1308i 147 166 191 212 243 296 321 334 349 359 369 378 423 440 450 473 496 512 551 588 627 707 729 789 810 857 878 921 974 995 1043 1085 1135 1166 1178 1193 1233 1254 1270 1280 1306 1358 1406 1525 2862 2907 2966 2970 2983 2988", "structure_Å": "C1 0.00 0.00 1.08; C2 -1.18 -0.26 1.74; C3 -2.06 -0.31 2.84; H4 -1.86 0.44 3.62; H5 -3.25 0.06 2.20; C6 -2.57 -1.64 3.40; H7 -3.56 -1.49 3.88; H8 -1.88 -1.96 4.21; C9 -2.69 -2.85 2.44; H10 -2.72 -3.76 3.08; O11 -3.92 -2.86 1.69; C12 -1.48 -2.91 1.55; C13 -0.23 -3.39 2.04; H14 -0.25 -4.07 2.90; C15 1.05 -2.88 1.64; H16 1.87 -2.96 2.37; O17 -4.25 0.09 1.55; Rh(s) 1.25 -1.46 0.21; Rh(s) 1.24 1.24 0.08; Rh(s) -1.47 -1.47 0.10; Rh(s) -1.47 1.23 0.06; Rh(s) -4.19 -1.43 0.19; Rh(s) -4.16 -4.18 0.09; Rh(s) -1.46 -4.23 0.03; Rh(s) 1.25 -4.17 0.06; Rh(s) -4.16 1.34 0.06"}}, "notes": ["Whatever has over nine atoms other than H is in a wider cell than the rest. Each energy is taken against its own cell's clean slab."], "run_times": ["a search for a fragment's poses with the learned potential PET-MAD (141 atoms): 1,701 s on 16 vCPUs (Intel Xeon).", "a search for a step's saddles with the learned potential PET-MAD (142 atoms): 1,660 s on 16 vCPUs (Intel Xeon).", "rev-vdW-DF2 search for a saddle and its ends in our DFT code, with the learned potential PET-MAD choosing the steps (142 atoms): 1,315 s on 16 vCPUs (AMD EPYC).", "rev-vdW-DF2 relaxation of a slab in our DFT code (125 atoms): 209 s on 16 vCPUs (Intel Xeon).", "a run of our DFT code that needed more memory, 2 runs (125 to 142 atoms): 325 to 912 s each on 16 vCPUs (AMD EPYC, Intel Xeon).", "rev-vdW-DF2 single point on a slab in our DFT code, with a search for lower electronic states, 2 runs (125 to 142 atoms): 1,065 to 1,073 s each on 32 vCPUs (Intel Xeon).", "r²SCAN+rVV10 single point on a slab in our DFT code, with a search for lower electronic states, 2 runs (125 to 142 atoms): 561 to 960 s each on 16 vCPUs (Intel Xeon).", "optB88-vdW single point on a slab in our DFT code, with a search for lower electronic states, 2 runs (125 to 142 atoms): 151 to 208 s each on 16 vCPUs (AMD EPYC).", "RPBE single point on a slab in our DFT code, with a search for lower electronic states, 2 runs (125 to 142 atoms): 161 to 285 s each on 16 vCPUs (Intel Xeon).", "rev-vdW-DF2 single point on a slab in our DFT code, with a search for lower electronic states (125 atoms): 210 s on 16 vCPUs (Intel Xeon).", "searches for saddles and their ends with a learned potential, and not DFT (142 atoms): 19 s on one shared H100.", "rev-vdW-DF2 force constants of an adsorbate by finite differences in our DFT code, 3 runs (142 atoms): 1,533 to 3,053 s each on 16 vCPUs (AMD EPYC, Intel Xeon)."]}